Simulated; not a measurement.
{"formula": "Rb2TeBr6", "space_group": "Fm-3m", "property": "Seebeck coefficient against doping and temperature", "of": {"carriers": "holes"}, "method": {"name": "Boltzmann equation at a constant relaxation time, on HSE06's bands with spin–orbit coupling, as our own script fitted them to its levels and r²SCAN's", "program": "The DFT code and BoltzTraP2 26.3.1", "known_error": "In our only tests with gaps over 1 eV in r²SCAN, on three oxides and TiCoSb, whose gaps reach 2.2 eV, it fell short of all 14 measured coefficients, typically by a third."}, "notes": ["BoltzTraP2 interpolated the bands from 102 k-points that symmetry leaves distinct, and misses further points near the edges by about 1 meV.", "Each mass is that of one parabolic band with as many holes and the same conductivity or Seebeck coefficient.", "While one sign of carrier conducts, the coefficient depends on how the relaxation time changes with energy, and not on its length. The second set of values has scattering in proportion to the density of states, which in doped crystals missed measurements by more, nearly always falling short, and sometimes had the wrong sign.", "The highest power factor is sought among the dopings of 10¹⁷ to 10²¹ per cm³ that give the coefficient the carriers' own sign, and leave the Fermi level within 0.5 eV of the gap.", "Doping only moves the Fermi level in the static crystal's bands, which is crude at 10²¹ per cm³. Phonon drag and polarons are left out, and whether the crystal can be so doped or so heated isn't calculated.", "The remaining notes are on the crystal's structure and ground state.", "The gap of a halide in r²SCAN+rVV10 is typically 25 to 35% too narrow, by our tests."], "values": {"net_doping_per_cm3": [1e+18, 1e+19, 1e+20, 1e+21], "seebeck_coefficient_microvolt_per_K": {"300 K": [689, 491, 292, 90], "600 K": [731, 532, 333, 128], "900 K": [750, 552, 353, 147]}, "seebeck_coefficient_with_scattering_by_density_of_states_microvolt_per_K": {"300 K": [701, 503, 304, 103], "600 K": [748, 549, 350, 147], "900 K": [775, 576, 378, 176]}, "conductivity_over_relaxation_time_1e18_per_ohm_m_s": {"300 K": [0.019, 0.19, 1.8, 17], "600 K": [0.017, 0.17, 1.7, 16], "900 K": [0.016, 0.16, 1.6, 15]}, "fermi_level_below_the_valence_band_top_eV": {"300 K": [-0.16, -0.1, -0.04, 0.05], "600 K": [-0.35, -0.23, -0.11, 0.04], "900 K": [-0.55, -0.37, -0.19, 0.02]}, "conductivity_mass_in_electron_masses": {"300 K": [1.5, 1.5, 1.5, 1.6], "600 K": [1.6, 1.6, 1.7, 1.8], "900 K": [1.8, 1.8, 1.8, 1.9]}, "seebeck_mass_in_electron_masses": {"300 K": [4.6, 4.5, 4.4, 3.2], "600 K": [3.1, 3.1, 3.1, 2.5], "900 K": [2.4, 2.4, 2.4, 2.0]}, "highest_power_factor_over_relaxation_time_1e10_W_per_m_K2_s": {"300 K": 21, "600 K": 30, "900 K": 34}, "doping_at_that_power_factor_per_cm3": {"300 K": 4e+20, "600 K": 5e+20, "900 K": 6e+20}, "seebeck_coefficient_at_that_power_factor_microvolt_per_K": {"300 K": 181, "600 K": 188, "900 K": 190}, "gap_of_these_bands_eV": 2.32}, "structure": {"cell": {"a": 10.701}, "sites": [["Rb", "8c", 0.25, 0.25, 0.25], ["Te", "4a", 0, 0, 0], ["Br", "24e", 0.2528, 0, 0]], "relaxed_in": "r²SCAN+rVV10", "starting_structure": "a calculated one from the Materials Project"}, "ground_state": {"method": "r²SCAN+rVV10", "program": "dft", "energy_above_hull_meV_per_atom": 0, "magnetic_order": "none"}, "notes_on_the_results": {"notes": ["The bands are r²SCAN's, corrected by a fit to HSE06's own levels at 48 k-points. Near the edges the fit misses a point that is left out of it by about 1 meV, on average.", "The bands have a gap of 2.32 eV, against a gap of 1.95 eV in r²SCAN with spin–orbit coupling.", "Within 0.3 eV of their top, the valence bands have maxima at X (one valley). Valleys with a barrier of under 15 meV between them count as one."]}, "run_times": {"this_property": ["r²SCAN single point, 2 runs (9 atoms): 7 s (3×3×3 k-mesh) and 7 s (5×5×5 k-mesh) on 4 vCPUs (AMD EPYC).", "r²SCAN single point with band energies, 2 runs (9 atoms, 3×3×3 k-mesh): 7 s (bands at 13 k-points) and 8 s (bands at 22 k-points) on 4 vCPUs (AMD EPYC).", "r²SCAN+SOC single point with band energies, 3 runs (9 atoms, 3×3×3 k-mesh): from 15 s (bands at 3 k-points) to 22 s (bands at 10 k-points) on 4 vCPUs (Intel Xeon), summing to 54 s.", "r²SCAN+SOC single point with band energies, 2 runs (9 atoms, 3×3×3 k-mesh): 9 s (bands at 53 k-points) and 11 s (bands at 71 k-points) on 16 vCPUs (AMD EPYC).", "Gaussian-process model of a hybrid's correction to the bands, 3 runs: 1 s each on 4 vCPUs (AMD EPYC), summing to 3 s.", "HSE06+SOC single point with band energies, 2 runs (9 atoms, 16 k-points, light settings): 47 s (bands at 20 k-points) and 54 s (bands at 25 k-points) on 16 vCPUs (AMD EPYC).", "BoltzTraP2, band interpolation and Boltzmann transport (9 atoms, 7 bands, 102 irreducible k-points): 3 s on 4 vCPUs (Intel Xeon).", "BoltzTraP2, band interpolation and search for valleys (9 atoms, 7 bands, 102 irreducible k-points): 2 s on 4 vCPUs (Intel Xeon).", "Together these used 38 vCPU-minutes."]}}